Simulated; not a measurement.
{"formula": "Ca4PtGa3", "space_group": "Pmm2", "property": "optical response and colour of a metal", "method": {"name": "r²SCAN", "program": "dft", "known_error": "In our tests on 21 metals, its reflectance near 633 nm missed the measured one by 4 percentage points in the median, but by 19 to 28 in copper, TiN and AuAl₂, and in an earlier test by 38 in VN."}, "notes": ["The spectrum is that of independent particles, without local fields or spin–orbit coupling. The free electrons' damping isn't calculated, but taken as 0.1 eV. The transitions between bands are smeared by 0.1 eV, and their lifetimes, which would smooth peaks and dips, are left out.", "A reflectance is a flat surface's at normal incidence, and the colour is that of its mirror reflection in daylight. They and ε are means over polarisations. The film is free-standing and has that mean ε, and the sunlight is AM1.5G. The sphere is far smaller than the wavelength, and a value for a range is a mean over photon energy. The dip is the lowest clear local minimum from 390 to 750 nm, and its place is only rough.", "The lowest plasmon is taken as the first energy at which ε₁ rises through zero with an ε₂ under 2, or under 5 if that zero is sharp. The strongest peak of energy loss can lie far higher. Over 8 eV ε₁ often grazes zero, so the plasmon can be many eV wide, and another zero could have counted. Its energy hasn't been tested against measurement."], "values": {"unscreened_plasma_energy_of_free_electrons_eV": 3.46, "least_unscreened_plasma_energy_over_polarisations_eV": 1.85, "polarisation_of_plasmon_and_onset": "along a", "lowest_plasmon_eV": 11.14, "interband_onset_eV": null, "reflectance_percent": {"450 nm": 48, "550 nm": 48, "633 nm": 58, "650 nm": 58}, "permittivity_at_633_nm": {"ε1": -4.9, "ε2": 13}, "dip_in_reflectance": {"wavelength_nm": 490, "reflectance_percent": 43}, "interband_ε2": {"0.5 eV": 44, "0.75 eV": 41, "1 eV": 31, "1.25 eV": 20, "1.5 eV": 14, "2 eV": 12, "3 eV": 7.8, "5 eV": 5.1}, "plasmonic_quality_−ε1/ε2_at_633_nm": 0.39, "colour_CIELAB": {"L*": 76, "a*": 8, "b*": 2, "C*": 8}, "sunlight_absorbed_by_an_opaque_piece_percent": 41, "daylight_through_a_10_nm_film_percent": 40, "width_of_hyperbolic_range_eV": 0.0, "absorption_of_a_small_sphere_in_water_um2_per_um3": {"400 to 700 nm": 28, "700 to 1350 nm": 7.1}, "mean_interband_ε2_from_800_to_2500_nm": 29}, "structure": {"cell": {"a": 4.233, "b": 4.323, "c": 11.084}, "sites": [["Ca", "1a", 0, 0, 0], ["Ca", "1b", 0, 0.5, 0.2962], ["Ca", "1c", 0.5, 0, 0.5157], ["Ca", "1d", 0.5, 0.5, 0.7954], ["Pt", "1a", 0, 0, 0.7099], ["Ga", "1b", 0, 0.5, 0.5946], ["Ga", "1c", 0.5, 0, 0.22], ["Ga", "1d", 0.5, 0.5, 0.0835]], "relaxed_in": "r²SCAN", "starting_structure": "a calculated one from the Alexandria database"}, "ground_state": {"method": "r²SCAN", "program": "dft", "energy_above_hull_meV_per_atom": 27, "magnetic_order": "none"}, "notes_on_the_results": {"notes": ["The free electrons' plasma energy is 3.46 eV (4.5 along a, 3.4 along b and 1.9 along c). The plasmon is given for light polarised along a, where the crystal conducts best. That polarisation's ε₁ first rises through zero at 2.27 eV, but with an ε₂ of 5.1 that is too damped to count as a plasmon. The lowest zero that is sharp, or has little loss, is the plasmon at 11.14 eV.", "Up to 8 eV, the mean ε₂ of the transitions between bands has a local peak of 6.1 at 4.6 eV. For light polarised along a, the ε₂ of the transitions between bands is already over 1 at 0.3 eV, the lowest energy that is looked at, so no onset is given. A clear window, in which it stays under 1 just above the plasmon, is looked for only where the plasmon lies under 5 eV.", "At 633 nm, by axis, ε is −3.6 + 5.6i along a, −11 + 12i along b and −0.57 + 21i along c. Depending on the polarisation, it reflects 51% along a, 68% along b and 55% along c, a contrast of 16 points by the unrounded values.", "The absorption of a small sphere of it in water has no strong, clear peak between 0.5 and 5 eV, but rises to 81 μm² per μm³ by 5 eV. The sphere's plasmon needs ε₁ near −3.5 and a small ε₂.", "From 3.68 eV to 5.66 eV, ε₁ is negative for one polarisation and positive for another, and that is the widest of several such stretches. But to count as hyperbolic it has to be larger in size than ε₂ in both, and no such range is 0.05 eV wide. Within that stretch it comes nearest at 4.04 eV, where ε is 0.51 + 4.0i along a, −2.0 + 4.8i along b and 2.1 + 4.8i along c."]}, "run_times": {"this_property": ["r²SCAN single point with independent-particle optics (8 atoms, 288 k-points, 144-point k-mesh for the optics, 133 bands, k·p interpolation between the k-points): 1.8 min on 4 vCPUs (AMD EPYC)."]}}